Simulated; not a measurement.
{"formula": "NpSbBr6", "space_group": "C2", "property": "Mössbauer parameters", "of": {"nucleus": "237Np"}, "method": {"name": "r²SCAN+rVV10", "program": "dft", "known_error": "In our tests its isomer shifts missed 6 measured ones by 6 mm/s on average, of a range of 92."}, "notes": ["The parameters are for atoms at rest. They are calculated with harder PAW data than usual. Velocities are for the γ ray of 59.54 keV. The coupling is eQVzz, for the ground level's tabulated quadrupole moment Q of +3886 mb (Stone, IAEA, INDC(NDS)-0833, 2021).", "The isomer shift is against NpAl₂, from the density at the nucleus by a straight line that is fitted to the measured shifts of 6 sites. So few sites, of which only one is in a metal, make the known error itself unsure. The one of Np(VI) was missed by 16 mm/s when it was left out of the fit. We haven't compared this nucleus's calculated couplings with measured ones.", "Spin–orbit coupling is left out, which can move the gradients at and beside Np and Sb. In our tests it moved some heavy elements' by next to nothing, and Bi's in Bi₂Se₃ by over half.", "The gradients are those of the magnetic state, whose order, uneven filling of the orbitals or slight distortion can give a site a gradient or an asymmetry that the structure's symmetry forbids.", "The remaining notes are on the crystal's structure and ground state.", "A partly filled 5f shell has several states in r²SCAN, and a calculation can end in one that is up to 0.1 eV per atom above the lowest, with another gap and another ranking of the magnetic orders.", "The ground state's moments on neptunium are the spins alone, without the orbital moments that spin–orbit coupling brings. The real moments on neptunium, and their order, may be quite different, or they may vanish.", "r²SCAN puts the filled 5f levels of neptunium too high and the empty ones too low, so the real gap may be much wider than r²SCAN's, as it was by 1.5 to 2 eV in our tests of three dioxides.", "With spin–orbit coupling a gap in r²SCAN+rVV10 is usually too narrow, so it needn't be nearer the real one than the gap without.", "r²SCAN+rVV10 can choose the wrong magnetic order, or give one to a crystal that really has none."], "caution": "The crystal's structure or ground state is in some doubt; see the notes after the results.", "values": {"sites": {"Np": {"isomer_shift_mm_per_s": 28, "quadrupole_coupling_mm_per_s": null}}}, "structure": {"cell": {"a": 7.188, "b": 12.534, "c": 6.726, "beta": 110.87}, "sites": [["Np", "2a", 0, 0, 0], ["Sb", "2a", 0, 0.3319, 0], ["Br", "4c", 0.2375, 0.1712, 0.2584], ["Br", "4c", 0.2422, 0.3336, 0.7514], ["Br", "4c", 0.2517, 0.9923, 0.7456]], "relaxed_in": "r²SCAN+rVV10", "starting_structure": "a calculated one from the Open Quantum Materials Database"}, "ground_state": {"method": "r²SCAN+rVV10", "program": "dft", "energy_above_hull_meV_per_atom": 55, "magnetic_order": "antiferromagnetic", "kind_of_order_is_decided_in_this_method": false}, "notes_on_the_results": {"notes": ["At Np the calculation gives a quadrupole coupling eQVzz of −23.20 mm/s, from Vzz = −11.9 at 57° to its shortest bond (to Br) and η = 0.93, with Vzz in 10²¹ V/m².", "No quadrupole coupling is given as a value, since the f shell may be partly filled, and this calculation can't be relied on for which of its orbitals are filled.", "No hyperfine field is given, since at Np it usually comes mostly from the 5f electrons' orbital moment, which needs spin–orbit coupling.", "The remaining notes are on the crystal's structure and ground state.", "In its magnetic order, a distortion strains the crystal by up to 0.9% and shifts atoms by up to 0.04 Å, which is averaged out in the structure that is given.", "Its orders lie further apart than couplings of spins could put them, mostly by their fillings of the 5f orbitals, so the order is in doubt."]}, "run_times": {"this_property": ["r²SCAN+rVV10 single point with electric field gradients, with its SCF unconverged (16 atoms, 80 k-points, spin-polarised, 800 eV cutoff): 48 min on 16 vCPUs (Intel Xeon).", "r²SCAN+rVV10 single point with electric field gradients (16 atoms, 80 k-points, spin-polarised, 800 eV cutoff): 15 min on 16 vCPUs (Intel Xeon).", "Together these used 17 vCPU-hours."]}}